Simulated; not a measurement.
{"material": "amorphous Si₇₅P₁₇Mg₈ oxide", "family": "silicate glasses and oxynitrides", "design": {"base": "Si", "second": "P", "second_percent": 17, "third": "Mg", "third_percent": 8, "fourth": null, "fourth_percent": 0, "nitrogen": 0}, "nominal_atomic_percent": {"Mg": 2.66, "O": 66.72, "P": 5.66, "Si": 24.96}, "method": "One cell of this glass, which learned potentials quenched from the melt and DFT then relaxed. One cell's values scatter about the glass's. Springs kept the hot anions from pairing. So fast a quench leaves more disorder than a real glass has, and the composition may really crystallise or unmix. VASP then calculated the cells in r²SCAN+rVV10 at one k-point, without spin. A cell counts as relaxed if no force is over 0.15 eV/Å. A learned potential proposes how the ions follow a strain or a field, and directions in which it slides are pinned. That can leave one cell's modulus a fifth too high. The moduli are Voigt's averages, an upper bound. Neighbours are counted within 1.32 times the cation's usual distance to its three nearest anions, and their means are over the cations. The mean bond length averages each kind of bond's median. The formation energy is from the elements' crystals and molecules, whose runs had their own cutoff and k-meshes, with no correction. The electrons' responses are plain r²SCAN's. The spectrum is of independent electrons on a finer mesh, with the empty bands raised by HSE06's shift. Tauc's line is fitted where α is 30,000 to 200,000 per cm, and no gap is given where it ends well below the cells' lowest transitions. The index is at 633 nm, from ε∞ in a finite field, with that spectrum's dispersion.", "check_against_measurements": {"summary": "Against measurements on dense films and bulk glasses of oxides and oxynitrides, this method's mean error, and its root-mean-square error in a change, were: density 1% low and 5% (45 cases); Young's modulus 18% low and 21% (29 cases); index 1% high and 3% (34 cases); dielectric constant κ 3% low and 37% (76 cases); Tauc gap 13% low and 23% (31 cases, and 1 with no value). Over amorphous materials of all sorts, they were 1% high and 2% for 50 bond lengths, and 1% high and 13% for 53 coordination numbers. No formation energy or thermal conductivity was compared.", "properties": {"density": {"bar": "met", "least_change_taken_as_resolved": "12%"}, "Young's modulus": {"bar": "missed, with an error in a change of 21% (23% among films), against a bar of 11% and 64% for predicting no change", "least_change_taken_as_resolved": "26%"}, "refractive index": {"bar": "missed, with an error in a change of 4.1% among films, against a bar of 3.5% and 19% for predicting no change", "least_change_taken_as_resolved": "7%"}, "dielectric constant κ": {"bar": "missed, with an error in a change of 37% (45% among films), against a bar of 15% and 90% for predicting no change", "least_change_taken_as_resolved": "57%"}, "Tauc gap": {"bar": "missed, with an error in a change of 23%, against a bar of 9% and 39% for predicting no change", "least_change_taken_as_resolved": "26%"}, "mean bond length": {"bar": "missed, with an error in a change of 2.7% among films, against a bar of 2% and 22% for predicting no change", "least_change_taken_as_resolved": "4%"}, "mean coordination number": {"bar": "missed, with an error in a change of 13% (15% among films), against a bar of 10% and 69% for predicting no change", "least_change_taken_as_resolved": "17%"}}}, "atoms_in_the_cell": {"Mg": 3, "O": 68, "P": 6, "Si": 25}, "density_g_per_cm3": 2.167, "youngs_modulus_gpa": 57.478, "mean_coordination": 3.971, "mean_bond_length_angstrom": 1.637, "formation_energy_ev_per_atom": -2.82, "bulk_modulus_gpa": 29.203, "shear_modulus_gpa": 24.522, "failures": [], "structure_from_the_learned_potential": {"cubic_cell_side_angstrom": 11.608, "positions_angstrom": {"Mg": [[0.458, 1.813, 7.993], [4.101, 9.92, 5.021], [6.719, 10.626, 2.589]], "O": [[9.955, 8.45, 9.42], [7.445, 9.956, 8.197], [6.448, 6.188, 6.686], [5.69, 10.661, 10.036], [0.98, 8.726, 2.243], [2.523, 4.887, 6.948], [7.899, 7.51, 2.063], [2.913, 2.828, 3.153], [7.96, 5.228, 3.362], [7.531, 4.905, 0.832], [5.839, 9.67, 4.056], [0.378, 5.88, 5.989], [8.896, 7.65, 7.073], [3.22, 10.584, 3.456], [3.407, 5.383, 3.881], [7.799, 2.816, 8.249], [0.503, 8.366, 4.792], [9.11, 3.168, 1.998], [4.808, 2.329, 1.436], [5.641, 6.569, 3.132], [11.459, 8.067, 7.331], [1.359, 3.963, 4.846], [2.403, 3.089, 0.587], [1.44, 4.849, 2.288], [1.359, 0.076, 7.726], [9.938, 8.307, 0.505], [8.347, 6.887, 10.803], [5.072, 11.11, 1.76], [7.852, 9.95, 5.624], [10.425, 0.86, 2.111], [5.593, 8.587, 6.317], [4.643, 1.389, 10.77], [7.988, 9.55, 10.806], [3.371, 7.621, 2.444], [3.029, 9.848, 1.066], [10.223, 1.474, 8.782], [5.107, 3.761, 11.072], [5.766, 6.328, 11.237], [11.502, 3.167, 1.168], [8.602, 10.799, 2.545], [2.24, 7.731, 6.594], [3.469, 0.044, 8.956], [9.837, 5.79, 1.616], [1.734, 7.042, 9.22], [9.531, 0.583, 4.494], [4.203, 7.456, 8.224], [0.974, 5.256, 11.314], [8.058, 0.582, 7.002], [10.973, 10.432, 3.389], [9.941, 1.777, 11.324], [10.259, 7.913, 3.092], [3.423, 10.697, 6.607], [5.816, 1.131, 8.37], [7.479, 7.585, 4.622], [6.938, 2.068, 0.086], [0.417, 2.578, 10.001], [2.088, 7.602, 0.12], [9.856, 10.108, 7.307], [2.828, 0.637, 1.627], [7.289, 4.705, 9.894], [3.391, 5.615, 10.494], [8.723, 5.263, 7.895], [9.761, 3.734, 9.824], [2.407, 9.475, 8.541], [4.137, 5.293, 1.398], [7.905, 0.396, 9.65], [6.831, 7.408, 8.616], [0.355, 3.514, 7.035]], "P": [[2.621, 10.894, 7.867], [1.23, 4.529, 6.344], [9.783, 11.5, 3.228], [10.542, 2.342, 9.973], [5.516, 2.365, 0.038], [3.602, 10.938, 2.043]], "Si": [[8.428, 4.084, 8.96], [4.141, 6.226, 2.72], [7.282, 10.504, 9.716], [2.339, 8.412, 1.476], [8.656, 4.705, 1.968], [5.62, 7.402, 7.487], [2.266, 4.266, 3.568], [0.708, 7.463, 6.115], [11.486, 8.9, 3.402], [7.267, 5.752, 11.098], [4.937, 0.395, 9.508], [9.058, 8.331, 10.747], [7.224, 6.681, 3.316], [7.82, 6.546, 7.568], [6.737, 8.914, 5.149], [4.588, 5.247, 11.462], [10.216, 2.223, 1.271], [2.635, 7.881, 8.158], [8.353, 10.617, 6.99], [3.197, 2.227, 1.694], [1.142, 4.107, 0.854], [9.519, 7.389, 1.777], [1.983, 6.37, 10.677], [10.029, 8.572, 7.802], [7.463, 1.271, 8.335]]}}, "structure_relaxed_by_dft": {"cubic_cell_side_angstrom": 11.623, "positions_angstrom": {"Mg": [[0.458, 1.821, 8.01], [4.113, 9.963, 5.021], [6.73, 10.612, 2.589]], "O": [[9.959, 8.44, 9.428], [7.455, 9.969, 8.214], [6.441, 6.196, 6.71], [5.711, 10.684, 10.07], [0.989, 8.729, 2.253], [2.509, 4.904, 6.978], [7.915, 7.529, 2.073], [2.927, 2.835, 3.15], [7.972, 5.238, 3.363], [7.523, 4.925, 0.838], [5.845, 9.677, 4.065], [0.379, 5.878, 5.994], [8.9, 7.654, 7.077], [3.232, 10.612, 3.452], [3.423, 5.394, 3.878], [7.818, 2.818, 8.264], [0.494, 8.375, 4.803], [9.108, 3.17, 1.976], [4.817, 2.347, 1.417], [5.656, 6.584, 3.121], [11.466, 8.059, 7.34], [1.389, 3.979, 4.864], [2.398, 3.096, 0.585], [1.441, 4.849, 2.297], [1.379, 0.092, 7.75], [9.958, 8.308, 0.504], [8.349, 6.897, 10.823], [5.085, 11.119, 1.76], [7.862, 9.958, 5.637], [10.417, 0.854, 2.109], [5.607, 8.603, 6.338], [4.635, 1.401, 10.774], [8.008, 9.561, 10.823], [3.386, 7.639, 2.447], [3.034, 9.865, 1.071], [10.241, 1.484, 8.795], [5.098, 3.771, 11.072], [5.761, 6.339, 11.233], [11.514, 3.164, 1.178], [8.609, 10.816, 2.583], [2.236, 7.729, 6.604], [3.494, 0.01, 8.96], [9.843, 5.791, 1.606], [1.725, 7.059, 9.239], [9.59, 0.578, 4.508], [4.203, 7.477, 8.24], [0.962, 5.266, 11.338], [8.069, 0.578, 7.012], [10.984, 10.435, 3.371], [9.967, 1.782, 11.331], [10.279, 7.91, 3.094], [3.422, 10.701, 6.617], [5.833, 1.131, 8.393], [7.481, 7.589, 4.635], [6.935, 2.088, 0.044], [0.413, 2.596, 10.003], [2.098, 7.605, 0.128], [9.866, 10.109, 7.322], [2.852, 0.64, 1.616], [7.296, 4.71, 9.911], [3.375, 5.613, 10.502], [8.732, 5.274, 7.918], [9.767, 3.734, 9.845], [2.389, 9.488, 8.538], [4.138, 5.308, 1.389], [7.933, 0.393, 9.66], [6.843, 7.424, 8.638], [0.36, 3.511, 7.029]], "P": [[2.627, 10.904, 7.877], [1.231, 4.537, 6.354], [9.804, 11.51, 3.239], [10.556, 2.352, 9.984], [5.513, 2.38, 0.016], [3.615, 10.955, 2.039]], "Si": [[8.436, 4.09, 8.978], [4.155, 6.239, 2.713], [7.301, 10.519, 9.736], [2.349, 8.425, 1.48], [8.656, 4.709, 1.965], [5.626, 7.422, 7.511], [2.282, 4.274, 3.574], [0.705, 7.466, 6.121], [11.502, 8.904, 3.405], [7.265, 5.765, 11.111], [4.947, 0.393, 9.526], [9.071, 8.334, 10.764], [7.237, 6.692, 3.322], [7.823, 6.553, 7.58], [6.746, 8.922, 5.163], [4.583, 5.259, 11.464], [10.223, 2.221, 1.271], [2.629, 7.89, 8.17], [8.365, 10.626, 7.002], [3.207, 2.234, 1.686], [1.135, 4.113, 0.859], [9.534, 7.392, 1.778], [1.974, 6.379, 10.693], [10.037, 8.57, 7.811], [7.48, 1.271, 8.349]]}}, "run_times": ["melt and quench on the learned potential PET-MAD-S 1.6 (with VASP's single points, to correct its pressure), 6 runs (98 to 103 atoms): 6,789 to 12,955 s each on 4 vCPUs (AMD EPYC, Intel Xeon).", "r²SCAN+rVV10 relaxation in VASP, 6 runs (98 to 103 atoms): 266 to 1,296 s each on 16 vCPUs (AMD EPYC, Intel Xeon).", "r²SCAN response to a field in VASP, 4 runs (100 to 103 atoms): 1,194 to 1,689 s each on 16 vCPUs (AMD EPYC).", "r²SCAN response to a field in VASP (again, by damped steps, as the Born charges had missed their sum rule), with no result: 1,360 s on 16 vCPUs (Intel Xeon).", "r²SCAN+rVV10 force constants in VASP, 4 runs (100 to 103 atoms): 458 to 960 s each on 16 vCPUs (AMD EPYC, Intel Xeon).", "r²SCAN+rVV10 elastic constants in VASP, 6 runs (98 to 103 atoms): 884 to 1,568 s each on 16 vCPUs (AMD EPYC, Intel Xeon).", "HSE06 levels in VASP, 4 runs (100 to 103 atoms): 118 to 219 s each on 16 vCPUs (AMD EPYC, Intel Xeon).", "r²SCAN optical spectrum in VASP, 4 runs (100 to 103 atoms): 468 to 680 s each on 16 vCPUs (AMD EPYC, Intel Xeon).", "r²SCAN response to a field in VASP (again, by damped steps, as the Born charges had missed their sum rule), 3 runs (100 to 103 atoms): 1,086 to 2,428 s each on 16 vCPUs (AMD EPYC, Intel Xeon)."]}